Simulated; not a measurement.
{"formula": "AcHICl", "space_group": "R3m", "property": "one free layer's structure and bands, and the energy to peel it off the crystal", "method": {"name": "r²SCAN+rVV10, with HSE06 for the gap that is marked so", "program": "dft", "known_error": "In our tests its exfoliation energies lay within the wide scatter of measurements for three crystals and 35% under the one measurement for a fourth, the gaps of 11 monolayers were on average a fifth narrower than tunnelling spectra give on a substrate (which itself narrows them), and the ionisation energies of three dichalcogenides were within 0.15 eV of the usual values on a substrate, so that with the narrow gaps their affinities came out 0.4 to 0.6 eV too large, while wide-gap BN's ionisation energy was 1.5 eV too small. Those tests were all without HSE06."}, "notes": ["A layer's two faces differ, and the crystal's layers all point one way, so the free layer's energy includes that of the field across it, which the crystal lacks.", "Here k is in the reciprocal vectors of the layer's cell.", "The layer is polar, so its ionisation energies and affinities are for its lower face and then its upper one, by the heights in its structure.", "The layer's other figures leave out spin–orbit coupling.", "The shortest contact between the crystal's layers is I–Cl.", "The layer was relaxed with about 14 Å of vacuum between its images, keeping its symmetry, and wasn't tested for distortions or unstable vibrations. Its cell is converged to about 0.3% by its stress, with any steps made between relaxations in fixed cells.", "The space group and the ground state are the bulk crystal's, as are the sizes of the errors in the later notes, though their warnings about the method hold for the layer too.", "The remaining notes are on the crystal's structure and ground state.", "The gap of a halide in r²SCAN+rVV10 is typically 25 to 35% too narrow, by our tests.", "With spin–orbit coupling a gap in r²SCAN+rVV10 is usually too narrow, so it needn't be nearer the real one than the gap without."], "caution": "Some of these results are doubtful; see the notes after them.", "values": {"exfoliation_energy_meV_per_Å2": 12.0, "exfoliation_energy_meV_per_atom": 48, "layer_band_gap_eV": 4.5, "layer_gap_is_direct": null, "layer_least_direct_gap_eV": 4.57, "layer_least_direct_gap_at": "Γ", "layer_band_gap_hse06_eV": 5.01, "layer_band_gap_with_spin_orbit_eV": 4.23, "layer_ionisation_energy_eV": [6.82, 7.09], "layer_electron_affinity_eV": [2.32, 2.59], "layer_step_in_vacuum_level_eV": 0.27, "layer_magnetic_order": "none", "layer_thickness_between_outermost_nuclei_Å": 4.03, "layer_strain_when_freed_percent": -0.2, "layer_spacing_in_the_crystal_Å": 7.06, "shortest_contact_between_layers_Å": 3.95}, "structure": {"free_layer": {"layer_group_in_its_standard_setting": "p3m1", "cell": {"a": 4.302, "b": 4.302, "gamma": 120.0}, "columns": ["element", "x", "y", "height_Å"], "atoms": [["Ac", 0.3333, 0.6667, -0.269], ["H", 0.6667, 0.3333, -0.241], ["I", 0.0, 0.0, 2.014], ["Cl", 0.0, 0.0, -2.014]], "relaxed_in": "r²SCAN+rVV10"}, "bulk_crystal": {"cell": {"a": 4.313, "c": 21.191}, "sites": [["Ac", "3a", 0, 0, 0], ["H", "3a", 0, 0, 0.3353], ["I", "3a", 0, 0, 0.7746], ["Cl", "3a", 0, 0, 0.5859]], "relaxed_in": "r²SCAN+rVV10", "starting_structure": "a calculated one from the Alexandria database"}}, "ground_state": {"method": "r²SCAN+rVV10", "program": "dft", "energy_above_hull_meV_per_atom": 13, "magnetic_order": "none"}, "notes_on_the_results": {"notes": ["The layer's gap comes out indirect, with its valence top at a point near k = (0.07, 0.04) and its conduction bottom at Γ, but by under 0.1 eV, too little for the method to settle.", "In HSE06, by the DFT code, at the same positions and without spin–orbit coupling or a dipole correction, the layer's gap is 5.01 eV, direct or nearly so. The crystal's gap in HSE06 is 4.87 eV.", "In the DFT code's r²SCAN+rVV10, with no dipole correction, the layer's gap is 4.23 eV with spin–orbit coupling and 4.51 eV without."]}, "run_times": {"this_property": ["r²SCAN+rVV10 single point, 8 runs (4 atoms): from 10 s to 16 s (both of those: 36 k-points, cell with vacuum) on 4 vCPUs (AMD EPYC), summing to 1.8 min.", "r²SCAN+rVV10 relaxation in a fixed cell, 4 runs (4 atoms): from 33 s (36 k-points, cell with vacuum, 4 steps) to 51 s (144 k-points, 5 steps) on 4 vCPUs (AMD EPYC), summing to 2.6 min.", "r²SCAN+rVV10 single point with band energies, 4 runs (4 atoms, 36 k-points, cell with vacuum): from 12 s (bands at 19 k-points) to 22 s (bands at 50 k-points) on 4 vCPUs (AMD EPYC), summing to 70 s.", "HSE06 single point with band energies, 2 runs (4 atoms): 13 s (49 k-points, bands at 3 k-points) and 19 s (25 k-points, bands at 2 k-points, cell with vacuum) on 16 vCPUs (AMD EPYC).", "r²SCAN+rVV10+SOC single point with band energies (4 atoms, 36 k-points, bands at 9 k-points, cell with vacuum): 49 s on 4 vCPUs (AMD EPYC).", "r²SCAN+rVV10+SOC single point with band energies (4 atoms, 36 k-points, with a search for the band edges over many further k-points, cell with vacuum): 65 s on 16 vCPUs (AMD EPYC).", "Together these used 52 vCPU-minutes."]}}